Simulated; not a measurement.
{"formula": "Ca2RuSn2", "space_group": "C2/m", "property": "relaxed structure and formation energy", "method": {"name": "r²SCAN", "program": "dft", "known_error": "On alloys and other crystals with few anions or none in our tests, it missed measured formation enthalpies by 0.05 eV per atom and volumes by 1.5% on average. Its competing phases and elements may have used any of our builds. Put on one zero, their energies agreed within 0.13 meV per atom in nine of ten, but about one magnetic run in fifty ended in another state."}, "notes": ["A learned potential took the relaxation's first steps, and DFT finished it. No distortion of lower symmetry was looked for, except any that an order of spins or orbitals brings, so the crystal may be unstable against one.", "The values with spin–orbit coupling rest on a further run, with no atom moved. All the others leave it out.", "The hull is built from a list of measured and predicted phases of these elements, in the same method. Most of those were relaxed by a learned potential and then loosely by DFT, which in a few left the potential's cell as it was.", "In our tests the cohesive energies of 22 transition metals missed by 0.4 eV per atom on average, and a compound carries its elements' errors in proportion.", "The states at the Fermi level are averaged over about 0.1 eV.", "A label such as Ca1 counts that element's sites, in the structure's order.", "The formation energy is relative to fcc Ca, hcp Ru and grey Sn.", "Our list of phases has no other structure of this formula, so none was compared.", "r²SCAN puts grey tin, the reference for Sn, about 0.1 eV per atom too far below white tin, the metal (against the real difference in Mehl et al., arXiv:2010.07168). So a metal's formation energy can be about 0.1 eV too high for each Sn atom, as our fit to measured intermetallics also finds, with a wide scatter. That changes its energy above the hull only where elemental Sn is a competing phase."], "structure": {"cell": {"a": 11.32, "b": 4.662, "c": 11.181, "beta": 119.45}, "sites": [["Ca", "4i", 0, 0, 0.1668], ["Ca", "4i", 0.1857, 0, 0.605], ["Ru", "4i", 0.277, 0, 0.1237], ["Sn", "4i", 0.3414, 0, 0.9277], ["Sn", "4i", 0.4965, 0, 0.6312]], "relaxed_in": "r²SCAN", "before_relaxation": {"source": "a calculated one from the Open Quantum Materials Database", "space_group": "C2/m", "cell": {"a": 11.3, "b": 4.688, "c": 11.182, "beta": 118.98}, "sites": [["Ca", "4i", 0.0009, 0, 0.1678], ["Ca", "4i", 0.1845, 0, 0.6047], ["Ru", "4i", 0.2774, 0, 0.1254], ["Sn", "4i", 0.3421, 0, 0.9268], ["Sn", "4i", 0.4944, 0, 0.631]]}}, "values": {"formation_energy_eV_per_atom": -0.516, "energy_above_hull_meV_per_atom": 83, "cohesive_energy_eV_per_atom": 3.91, "band_gap_eV": 0.0, "states_at_fermi_level_per_eV_per_atom": 0.66, "unenhanced_sommerfeld_coefficient_mJ_per_K2_per_mol_of_atoms": 1.56, "density_g_per_cm3": 5.41, "volume_Å3_per_atom": 25.69, "magnetic_order": "none", "formation_energy_with_spin_orbit_eV_per_atom": -0.518, "band_gap_with_spin_orbit_eV": 0.0, "states_at_fermi_level_with_spin_orbit_per_eV_per_atom": 0.66, "dimensions_of_bonding": 3, "is_polar": false, "nearest_neighbours_Å": {"Ru–Sn": 2.61, "Ca–Sn": 3.14, "Ca–Ru": 3.22}, "neighbours": {"Ca1": "4 Ru (1 at 3.22, 2 at 3.29 and 1 at 3.40 Å), 7 Sn at 3.23 to 3.47 Å and 4 Ca (1 at 3.73, 2 at 3.96 and 1 at 4.02 Å)", "Ca2": "6 Sn at 3.14 to 3.38 Å, 6 Ca at 3.67 to 4.05 Å and 2 Ru at 3.68 Å", "Ru": "4 Sn (2 at 2.61, 1 at 2.63 and 1 at 2.68 Å), 6 Ca at 3.22 to 3.68 Å and 2 Ru at 3.44 Å", "Sn1": "3 Ru (2 at 2.61 and 1 at 2.63 Å), 1 Sn at 3.13 Å and 6 Ca at 3.14 to 3.47 Å", "Sn2": "1 Ru at 2.68 Å, 1 Sn at 2.97 Å and 7 Ca at 3.23 to 3.38 Å"}, "lowest_mixture_of_other_formulas": [{"formula": "CaSn", "space_group": "Cmcm", "share_of_atoms": 0.8, "formation_energy_eV_per_atom": -0.75, "structure_is_from": "the Materials Project"}, {"formula": "Ru", "share_of_atoms": 0.2}], "energy_above_that_mixture_meV_per_atom": 83}, "notes_on_the_results": {"notes": ["No lower state came from starting with parallel or opposed spins."]}, "run_times": {"relaxation_and_ground_state": ["The learned potential PET-MAD, first guess at the structure, which DFT may not use (10 atoms): 15 s on 4 vCPUs (AMD EPYC).", "r²SCAN single point, 4 runs (10 atoms): from 12 s (128 k-points, light settings) to 20 s (40 k-points, spin-polarised) on 4 vCPUs (AMD EPYC), summing to 62 s.", "r²SCAN single point, 8 runs: from 9 s (10 atoms, 128 k-points, spin-polarised, light settings) to 28 s (20 atoms, 72 k-points, spin-polarised, light settings) on 16 vCPUs (AMD EPYC), summing to 2.2 min.", "r²SCAN relaxation (10 atoms, 192 k-points, 5 steps): 18 s on 16 vCPUs (AMD EPYC).", "r²SCAN single point with band energies (10 atoms, 200 k-points, bands at 278 k-points): 17 s on 16 vCPUs (AMD EPYC).", "r²SCAN single point with density of states (10 atoms, 100 k-points, 800-point k-mesh for the density of states): 13 s on 16 vCPUs (AMD EPYC).", "r²SCAN+SOC single point with density of states (10 atoms, 100 k-points, 800-point k-mesh for the density of states): 62 s on 16 vCPUs (AMD EPYC).", "Together these used 70 vCPU-minutes."]}}